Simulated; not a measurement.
{"series": "Planar faults in Rh (fcc)", "what_changes": "the fault", "about": "These values are gathered from the members' own records, and the series may have further members that aren't given here. A pair of members is compared in the methods that have both. The methods disagree on it if two put it in opposite orders, each by more than any stated margin, and it's otherwise too close to tell if one is within that margin. Signs are counted likewise. A percentage is null where the mean size is within the margin. Agreement between methods doesn't show that they're right.", "quantities": [{"quantity": "the specific resistance at 300 K, in fΩ m²", "methods_and_checks": ["Plane-wave DFT, of a sharp fault that r²SCAN relaxed. A resistance is from the Landauer transmission, and leaves out the perfect crystals' ballistic one. This method missed its lab check. Aluminium's coherent twin resisted 9 times as much as in its one measurement, in each of two programs. Stacking faults in Al and Au differed from uncertain measurements by a factor of 1.5 on average. These energies haven't been compared with measurements."], "members": [{"member": "extrinsic stacking fault on (1 1 1), with the vector 1/6[1 1 -2] on each of two planes", "r²SCAN": 0.0678, "PBEsol": 0.071, "LAK": 0.0658}, {"member": "intrinsic stacking fault on (1 1 1), with the vector 1/6[1 1 -2]", "r²SCAN": 0.101, "PBEsol": 0.103, "LAK": 0.0967}], "agreement": {"margin": 0.003, "all methods": {"on_each_member's_sign": {"agree": 2, "disagree": 0}, "on_each_pair's_order": {"agree": 1, "disagree": 0}}, "PBEsol against r²SCAN": {"on_each_member's_sign": {"agree": 2, "disagree": 0}, "on_each_pair's_order": {"agree": 1, "disagree": 0}, "mean_difference": 0.0026, "mean_absolute_difference_as_percent_of_the_mean_size": 3.1, "mean_absolute_difference_in_changes_between_members_as_percent_of_their_mean_size": 3.6}, "LAK against r²SCAN": {"on_each_member's_sign": {"agree": 2, "disagree": 0}, "on_each_pair's_order": {"agree": 1, "disagree": 0}, "mean_difference": -0.00315, "mean_absolute_difference_as_percent_of_the_mean_size": 3.7, "mean_absolute_difference_in_changes_between_members_as_percent_of_their_mean_size": 6.9}}}, {"quantity": "the energy, in J/m²", "methods_and_checks": ["Plane-wave DFT, of a sharp fault that r²SCAN relaxed. A resistance is from the Landauer transmission, and leaves out the perfect crystals' ballistic one. This method missed its lab check. Aluminium's coherent twin resisted 9 times as much as in its one measurement, in each of two programs. Stacking faults in Al and Au differed from uncertain measurements by a factor of 1.5 on average. These energies haven't been compared with measurements."], "members": [{"member": "extrinsic stacking fault on (1 1 1), with the vector 1/6[1 1 -2] on each of two planes", "r²SCAN": 0.237, "PBEsol": 0.214, "RPBE": 0.186}, {"member": "intrinsic stacking fault on (1 1 1), with the vector 1/6[1 1 -2]", "r²SCAN": 0.253, "PBEsol": 0.228, "RPBE": 0.198}], "agreement": {"margin": 0.02, "all methods": {"on_each_member's_sign": {"agree": 2, "disagree": 0}, "on_each_pair's_order": {"agree": 0, "disagree": 0, "too_close_to_tell": 1}}, "PBEsol against r²SCAN": {"on_each_member's_sign": {"agree": 2, "disagree": 0}, "on_each_pair's_order": {"agree": 0, "disagree": 0, "too_close_to_tell": 1}, "mean_difference": -0.024, "mean_absolute_difference_as_percent_of_the_mean_size": 9.8, "mean_absolute_difference_in_changes_between_members_as_percent_of_their_mean_size": null}, "RPBE against r²SCAN": {"on_each_member's_sign": {"agree": 2, "disagree": 0}, "on_each_pair's_order": {"agree": 0, "disagree": 0, "too_close_to_tell": 1}, "mean_difference": -0.053, "mean_absolute_difference_as_percent_of_the_mean_size": 21.6, "mean_absolute_difference_in_changes_between_members_as_percent_of_their_mean_size": null}}}]}